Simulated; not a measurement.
{"formula": "Pb2PoI2", "space_group": "R-3m", "property": "orbital make-up of the electronic states", "method": {"name": "r²SCAN+rVV10, with Löwdin's projections of the states", "program": "our DFT code", "known_error": "In our tests on 61 crystals, our DFT code and VASP agreed within 0.05 eV on a centre and 1 point on a share nine times in ten, but another choice of orbitals often changes a share by 10 to 60% of itself, and typically moves a centre by 0.1 eV, or by 0.3 for an early metal's d and 0.7 for a metal's p."}, "notes": ["Our DFT code projects the states on free atoms' orbitals, made orthogonal by Löwdin's method, and our own script averages over energy, so counts and shares are approximate.", "A shell's centre is the mean energy of the middle 80% of its filled states, over all its element's atoms, and its marks are the means around their 10% and 90% points. Its count includes its share of the bonds, so a formally empty shell has one too.", "Energies are from the valence-band top, and states are counted down to −17 eV. A shell may have gaps between its marks, so its centre is a mean and needn't be a level. Weight in a distant band can pull a mark far out, and the centre too.", "The shares of the highest filled and the lowest empty state are means over any states that are degenerate with them. Those within 0.3 eV can differ, since a flatter band nearby can outweigh that state.", "The rest of the states lies in shells that aren't named, such as most elements' outer s, or in no orbital, as between the atoms.", "These states are calculated without spin–orbit coupling, which would split I 5p, Pb 6p and Po 6p, and could mix or swap the make-up of the band edges.", "The remaining notes are on the crystal's structure and ground state.", "Nearly all the compounds of Po from which the hull is built are copies of like elements' compounds, so a missing competing phase is likelier than usual.", "The ground state's two gaps alone don't show whether spin–orbit coupling has inverted the bands.", "Without spin–orbit coupling, the gap in r²SCAN+rVV10 of a compound of Pb, Bi or Po can be far wider than the real one, as it is in PbTe and Bi₂Te₃.", "With spin–orbit coupling a gap in r²SCAN+rVV10 is usually too narrow, unless the bands are inverted, so it needn't be nearer the real one than the gap without."], "structure": {"cell": {"a": 4.622, "c": 32.485}, "sites": [["Pb", "6c", 0, 0, 0.3934], ["Po", "3a", 0, 0, 0], ["I", "6c", 0, 0, 0.2164]], "relaxed_in": "r²SCAN+rVV10", "starting_structure": "a guess, made by putting other elements into another crystal's structure, with its cell estimated from like compounds, by learned potentials and a fit to DFT's volumes"}, "values": {"filled_shells": {"Pb 6s": {"electrons_per_atom": 2.0, "centre_eV": -7.43, "lower_mark_eV": -8.9, "upper_mark_eV": -2.1}, "Pb 6p": {"electrons_per_atom": 1.7, "centre_eV": null, "lower_mark_eV": null, "upper_mark_eV": -1.1}, "Po 6p": {"electrons_per_atom": 4.4, "centre_eV": -1.43, "lower_mark_eV": -4.8, "upper_mark_eV": -0.4}, "I 5p": {"electrons_per_atom": 5.2, "centre_eV": -2.04, "lower_mark_eV": -3.4, "upper_mark_eV": -0.7}}, "shares_within_0.3_eV_of_the_valence_band_top_percent": {"Po 6p": 48, "I 5p": 26, "Pb 6s": 15, "Pb 6p": 9, "the rest": 2}, "shares_within_0.3_eV_of_the_conduction_band_bottom_percent": {"Pb 6p": 76, "I 5p": 5, "Po 6p": 2, "Pb 6s": 1, "the rest": 17}, "shares_of_the_highest_filled_state_percent": {"Po 6p": 50, "I 5p": 21, "Pb 6s": 19, "Pb 6p": 8, "the rest": 2}, "shares_of_the_lowest_empty_state_percent": {"Pb 6p": 79, "I 5p": 1, "Pb 6s": 1, "the rest": 19}}, "ground_state": {"method": "r²SCAN+rVV10", "program": "our DFT code", "energy_above_hull_meV_per_atom": 17, "magnetic_order": "none"}, "notes_on_the_results": {"notes": ["Part of Pb 6p lies far down, among the s bands, which pull its lower mark down to −10.3 eV, and can pull its centre too, which comes out at −3.06 eV, so neither is given as a value."]}, "run_times": {"this_property": ["Our DFT code, r²SCAN+rVV10 single point with density of states (5 atoms, 7×7×7 k-mesh, 14×14×14 k-mesh for the density of states): 23 s on 16 vCPUs (Intel Xeon)."]}}